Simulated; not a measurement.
{"formula": "Ir3Te2Se4", "space_group": "C2/m", "property": "plasma frequency and Fermi velocity", "method": {"name": "r²SCAN", "program": "The DFT code and BoltzTraP2 26.3.1", "known_error": "In our tests on 28 metals, its plasma frequencies missed the measured ones by 13% in the median and were mostly too high, most of all in the magnets Fe and FeSn, at 1.7 and 2.6 times the measured."}, "notes": ["BoltzTraP2 interpolated the bands from 793 irreducible k-points. The sums over the Fermi surface are at 300 K, without spin–orbit coupling. The plasma frequency is Drude's, unscreened. All electrons are taken to have one mean free path λ, which isn't calculated. Correlations that make electrons heavier are left out."], "structure": {"cell": {"a": 19.121, "b": 3.845, "c": 5.097, "beta": 90.25}, "sites": [["Ir", "2a", 0, 0, 0], ["Ir", "4i", 0.3451, 0, 0.4942], ["Te", "4i", 0.218, 0, 0.2491], ["Se", "4i", 0.1172, 0, 0.7866], ["Se", "4i", 0.4586, 0, 0.7209]], "relaxed_in": "r²SCAN", "starting_structure": "a calculated one from the Open Quantum Materials Database"}, "values": {"plasma_frequency_eV": 2.05, "rms_fermi_velocity_1e5_m_per_s": 3.26, "resistivity_times_mean_free_path_1e-16_ohm_m2": 43.2, "lowest_plasma_frequency_eV": 1.18, "highest_plasma_frequency_eV": 2.5, "resistivity_times_mean_free_path_along_best_axis_1e-16_ohm_m2": 27.7, "resistivity_times_mean_free_path_along_worst_axis_1e-16_ohm_m2": 107}, "ground_state": {"method": "r²SCAN", "program": "dft", "energy_above_hull_meV_per_atom": 28, "magnetic_order": "none"}, "notes_on_the_results": {"notes": ["The plasma frequency is 2.50 eV along b, 2.22 at 36° from the normal to the ab plane and 1.18 at 21° from [10−1], with a root mean square of 2.05. On their own k-mesh, these sums have 0.31 states per eV and atom at the Fermi level.", "The resistivity times λ is 27.7 × 10⁻¹⁶ Ω m² along b, 41.7 at 32° from the normal to the ab plane and 107 at 17° from [10−1], with a harmonic mean of 43.2."]}, "run_times": {"this_property": ["r²SCAN single point with band energies, 5 runs (9 atoms, 240 k-points): from 15 s (bands at 111 k-points) to 27 s (bands at 320 k-points) on 16 vCPUs (AMD EPYC), summing to 1.7 min.", "BoltzTraP2, band interpolation and Boltzmann transport, 3 runs (9 atoms, 2 bands): from 2 s (111 irreducible k-points) to 3 s (793 irreducible k-points) on 4 vCPUs (AMD EPYC), summing to 7 s.", "Together these used 28 vCPU-minutes."]}}